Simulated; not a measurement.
{"formula": "SrCaTiNbO6", "space_group": "F-43m", "property": "magnetic ground state among collinear orders", "method": {"name": "r²SCAN+U (U = 1.4 eV on Ti)", "program": "dft", "known_error": "On oxides and halides with a U in our tests, it told rightly whether a magnet has a net moment or is an antiferromagnet in 158 of 184, missed measured ordered moments by 0.3 μB on average, and gave an order to 10 of 11 that really have none. Its competing phases and elements may have used any of our builds. Put on one zero, their energies agreed within 0.13 meV per atom in nine of ten, but about one magnetic run in fifty ended in another state."}, "notes": ["The moments are spins alone, and a site's is that within a sphere whose radius is about 0.4 of its atom's shortest bond.", "The polarisation is averaged over about 0.1 eV."], "caution": "Some of these results are doubtful; see the notes after them.", "values": {"magnetic_order": "ferromagnetic", "kind_of_order_is_decided_in_this_method": false, "net_moment_μB_per_formula_unit": 0.27, "magnetisation_T": 0.025, "site_moments_μB": {"Ti": 0.1, "Nb": 0.06}, "spin_polarisation_at_fermi_level_percent": 5, "list_of_orders": [{"order": "no moments", "energy_meV_per_magnetic_atom": 0}, {"order": "parallel spins", "energy_meV_per_magnetic_atom": 1.5}]}, "structure": {"cell": {"a": 7.904}, "sites": [["Sr", "4a", 0, 0, 0], ["Ca", "4b", 0.5, 0.5, 0.5], ["Ti", "4c", 0.25, 0.25, 0.25], ["Nb", "4d", 0.75, 0.75, 0.75], ["O", "24g", 0.0018, 0.25, 0.25]], "relaxed_in": "r²SCAN+U (U = 1.4 eV on Ti)", "starting_structure": "a calculated one from the Materials Project"}, "ground_state": {"method": "r²SCAN+U", "program": "dft", "energy_above_hull_meV_per_atom": 53}, "notes_on_the_results": {"notes": ["By their coarse meshes of k-points, the list's energies can be several meV off.", "The magnetic order is undecided, since the lowest states are too close to rank with confidence. The values are for one of them. The pairs that O bridges at over 140° are Nb–O–Ti at 3.95 Å (180°).", "This is the lowest state found from six collinear starts. The list's distances and energies, per Ti or Nb atom, are from rougher runs with fewer k-points, on the structure relaxed from parallel spins. With the full k-points, and relaxed only where that promised a gain, the best other state lies 0.8 meV per Ti or Nb atom higher.", "The crystal comes out as a metal with its U, which suits insulators: a U favours moments, and an order of charges or orbitals that would open a gap can be missed."]}}